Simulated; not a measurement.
{"formula": "Na2ZnCl4", "space_group": "Pnma", "property": "relaxed structure and formation energy", "method": {"name": "r²SCAN", "program": "our DFT code", "known_error": "On oxides and halides in our tests, it missed measured formation enthalpies by 0.07 eV per atom and volumes by 1% on average. Its competing phases and elements may have used any of our builds. Put on one zero, their energies agreed within 0.13 meV per atom in nine of ten, but about one magnetic run in fifty ended in another state."}, "notes": ["A learned potential took the relaxation's first steps, and DFT finished it. No distortion of lower symmetry was looked for, except any that an order of spins or orbitals brings, so the crystal may be unstable against one.", "The hull is built from a list of measured and predicted phases of these elements, in the same method. Most of those were relaxed by a learned potential and then loosely by DFT, which in a few left the potential's cell as it was.", "A label such as Na1 counts that element's sites, in the structure's order.", "The formation energy is relative to bcc Na, hcp Zn and Cl₂ molecules.", "The gap of a halide in r²SCAN is typically 25 to 35% too narrow, by our tests."], "values": {"formation_energy_eV_per_atom": -1.811, "energy_above_hull_meV_per_atom": 0, "cohesive_energy_eV_per_atom": 3.07, "band_gap_eV": 5.35, "gap_is_direct": true, "least_direct_gap_eV": 5.35, "density_g_per_cm3": 2.4, "volume_Å3_per_atom": 25.02, "magnetic_order": "none", "dimensions_of_bonding": 3, "is_polar": false, "nearest_neighbours_Å": {"Zn–Cl": 2.24, "Na–Cl": 2.76}, "neighbours": {"Na1": "6 Cl (2 at 2.77 and 4 at 2.81 Å) [NaCl₆ octahedron, angles 80 to 100°]", "Na2": "6 Cl at 2.76 to 2.87 Å [NaCl₆ octahedron, angles 78 to 104°]", "Zn": "4 Cl (1 at 2.24, 2 at 2.28 and 1 at 2.29 Å) [ZnCl₄ tetrahedron, angles 104 to 115°]", "Cl1": "1 Zn at 2.29 Å and 3 Na (1 at 2.76 and 2 at 2.77 Å)", "Cl2": "1 Zn at 2.24 Å and 3 Na (2 at 2.81 and 1 at 2.84 Å)", "Cl3": "1 Zn at 2.28 Å and 3 Na (1 at 2.80, 1 at 2.81 and 1 at 2.87 Å)"}, "shortest_distances_of_other_pairs_Å": {"Na–Zn": 3.54}, "lowest_mixture_of_other_formulas": [{"formula": "NaCl", "space_group": "Fm-3m", "share_of_atoms": 0.571, "formation_energy_eV_per_atom": -2.098, "structure_is_from": "the Materials Project"}, {"formula": "ZnCl2", "space_group": "I-42d", "share_of_atoms": 0.429, "formation_energy_eV_per_atom": -1.381, "structure_is_from": "the Materials Project"}], "energy_above_that_mixture_meV_per_atom": -20}, "structure": {"cell": {"a": 13.672, "b": 8.025, "c": 6.385}, "sites": [["Na", "4a", 0, 0, 0], ["Na", "4c", 0.23, 0.25, 0.4912], ["Zn", "4c", 0.4085, 0.25, 0.9116], ["Cl", "4c", 0.0623, 0.25, 0.7322], ["Cl", "4c", 0.4085, 0.25, 0.2626], ["Cl", "8d", 0.1656, 0.5255, 0.2595]], "relaxed_in": "r²SCAN", "before_relaxation": {"source": "a calculated one from the Materials Project", "space_group": "Pnma", "cell": {"a": 13.643, "b": 7.982, "c": 6.374}, "sites": [["Na", "4a", 0, 0, 0], ["Na", "4c", 0.2306, 0.25, 0.4944], ["Zn", "4c", 0.4087, 0.25, 0.9115], ["Cl", "4c", 0.0628, 0.25, 0.7326], ["Cl", "4c", 0.4084, 0.25, 0.2636], ["Cl", "8d", 0.1654, 0.5237, 0.2604]]}}, "notes_on_the_results": {"notes": ["Through its 6 Cl, Na1 shares edges with 4 Na and 2 Zn, and corners with 4 Na (Na–Cl–Na 120 to 127°) and 2 Zn. Through its 6 Cl, Na2 shares edges with 2 Na and 1 Zn, and corners with 8 Na (Na–Cl–Na 120 to 131°) and 4 Zn. Through its 4 Cl, Zn shares edges with 3 Na, and corners with 6 Na.", "Only estimates put some other structures of this formula higher, so one may still be lower. They rest partly on a stored DFT result in ABINIT's r²SCAN, shifted by a fit to the scale of our DFT code's r²SCAN, and partly on structures that a learned potential relaxed, and DFT didn't. The nearest are in space groups Fd-3m, Pna2_1 and Pbam, and are estimated to lie about 20, 35 and 50 meV per atom higher.", "The relaxed crystal is itself among the listed phases, one from the Materials Project, and the Materials Project or the COD lists a sample in its space group.", "No moments survive from a start with parallel spins.", "The band gap is direct, at Γ."]}, "run_times": {"relaxation_and_ground_state": ["Our DFT code, r²SCAN single point (28 atoms, 18 k-points, spin-polarised): 40 s on 4 vCPUs (AMD EPYC).", "Our DFT code, r²SCAN single point (28 atoms, 60 k-points): 11 s on 16 vCPUs (AMD EPYC).", "Our DFT code, r²SCAN relaxation (28 atoms, 18 k-points, 4 steps): 15 s on 16 vCPUs (AMD EPYC).", "Our DFT code, r²SCAN single point with band energies, 2 runs (28 atoms, 18 k-points): 10 s (bands at 7 k-points) and 31 s (bands at 80 k-points) on 16 vCPUs (AMD EPYC).", "Together these used 21 vCPU-minutes."]}}